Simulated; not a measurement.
{"material": "amorphous SiO₂/largely crystalline HfO₂ with an oxide layer of 50% C and 50% Y", "family": "dipole layers between amorphous silica and largely crystalline hafnia", "design": {"dopant": "Y", "codopant": "C", "share": 50}, "added_cations_1e14_per_cm2": {"C": 3.63, "Y": 3.63}, "method": "Learned potentials made this structure. NEP89 quenched the two films, and PET-MAD relaxed them, and then, with every mass set to 25 u, melted the middle of the stack at 5000 K, held it at 3200 K for 4.5 ps, cooled it to 1400 K in 9 ps and then to 100 K, and relaxed it. r²SCAN at 500 eV (PAW, Γ point, dipole correction) then relaxed it for up to 12 steps, towards 0.12 eV/Å. Atoms tagged 0 stayed where the potentials put them, and those tagged 2 moved as one body. The undoped stacks' and crystalline oxides' values were calculated beforehand in the DFT code, with the same PAW files. A threshold shift is the vacuum step of a blank, which is the same stack with a layer of HfO₂, less this stack's. In trials with C alone, no chain of bonds joined the silica to the hafnia in 12 of 16 cells. The shift of such a cell is that of two separate faces with the oxide between them, and not of a bonded gate stack. About half of the carbon was free CO₂.", "check_against_measurements": "This method missed its check: for six elements, differences between mean shifts were 0.32 V off, where 0.25 was allowed and predicting no change gives 0.44. That supports a large change's direction, and not its size. The other quantities are unchecked. No measured shift was compared for C. Measured with Y alone, in other stacks: −0.14 V for 0.1 nm of its oxide, and −0.22 V for 0.7 nm (Zheng et al., IEEE Transactions on Electron Devices, 2022).", "limits": "There is no silicon channel, gate metal or fixed charge, and the layer was put at the interface by hand. The potentials have no explicit long-range electrostatics. PET-MAD's energies favour large dipoles more than r²SCAN's do, so it probably exaggerates differences between layers. The slab's free faces can set its gap. The melt's height is fixed by an assumed volume for each oxide, which the added thickness mostly repeats.", "note": "This is one small glass. Its step scatters from glass to glass by 0.6 to 1.2 V, depending on the layer, so only the mean of many is a prediction. A state's shares are as the DFT code divides it among the atoms, and another division would give other shares.", "zero_of_the_shifts": "The blank only adds HfO₂ to HfO₂, which should shift nothing, yet its vacuum step lies 0.26 ± 0.05 V from that of the stack with no layer, for an unknown cause. So the zero of these shifts is unsure by about that much, and those from the blank were mostly more negative than the measured ones.", "threshold_shift_of_all_cells_V": {"mean": -0.481, "standard_error": 0.088, "cells": 124, "mean_from_the_stack_with_no_layer": -0.215}, "r2SCAN": {"vacuum_step_hafnia_less_silica_eV": -0.912, "slab_gap_eV": 4.556, "highest_filled_state_shares": {"O": 0.95, "Si": 0.0, "Hf": 0.04, "C": 0.0, "Y": 0.0}, "lowest_empty_state_shares": {"O": 0.39, "Si": 0.0, "Hf": 0.6, "C": 0.0, "Y": 0.0}, "threshold_shift_V": -0.439, "largest_force_left_eV_per_angstrom": 2.082, "dopants": {"C": {"effective_coordination_number": 2.45, "oxygen_bond_angstrom": 1.22, "share_of_its_oxygens_on_Si": 0.0, "share_of_its_oxygens_on_Hf": 0.4}, "Y": {"effective_coordination_number": 5.4, "oxygen_bond_angstrom": 2.252, "share_of_its_oxygens_on_Si": 0.15, "share_of_its_oxygens_on_Hf": 0.6}}, "Si_O_Si_bridges": 47, "oxygens_on_one_Si": 2, "O_O_bonds": 0}, "structure_from_the_learned_potentials": {"cell_angstrom": [10.5, 10.5, 30.0], "elements": "O O O O Si O O Si O Si O Si O O O O O Si Si O O Si Si Si O Si O O O Si O O O Si Si O O O Si O Si O O Si O Si O O Si O O O O O Si O O O O O O Si O Si Si O O O Si O O Si O O Hf O O O O O Hf O Hf Hf O O O Hf Hf O Hf Hf O O Hf Hf O O O O O O O O O Hf O O Hf Hf O O O O O O O Hf O O O Hf Hf Hf O Hf Hf O O O Hf O O O Hf O O O Hf O Hf O Hf O O C C O O Y Y O O O O O C C Y O O O Y O O O", "tags": "1110101011001110101010100111111101010000011100000000000110011100111100011122121222121121222221111111221212212122121121211121112222122112211121221111111111111111111111", "positions_angstrom": [[2.591, 5.592, 11.614], [7.729, 8.358, 9.807], [9.89, 2.272, 12.254], [5.884, 2.443, 5.694], [0.85, 1.646, 11.86], [0.564, 1.267, 5.609], [7.343, 1.71, 12.333], [8.22, 1.629, 8.494], [8.723, 5.998, 9.603], [3.85, 5.2, 10.623], [4.979, 0.571, 7.46], [3.121, 4.092, 7.877], [6.687, 9.586, 11.955], [0.486, 9.234, 9.922], [1.077, 7.841, 12.081], [8.508, 2.124, 5.455], [9.224, 9.156, 11.892], [9.2, 8.319, 6.071], [1.473, 8.183, 9.182], [8.0, 7.351, 5.465], [5.709, 1.256, 9.827], [5.835, 0.018, 8.713], [7.823, 8.491, 11.428], [1.862, 1.843, 8.971], [3.276, 1.653, 5.825], [4.359, 7.783, 9.276], [8.496, 2.046, 10.009], [3.18, 4.954, 9.197], [10.314, 5.578, 11.706], [1.172, 6.383, 11.324], [8.14, 4.181, 11.539], [1.082, 6.7, 9.725], [7.012, 6.582, 7.742], [8.749, 5.659, 11.206], [3.934, 6.487, 6.364], [2.974, 8.472, 9.738], [9.583, 1.3, 7.691], [5.411, 6.386, 5.67], [4.66, 1.943, 6.644], [0.157, 7.94, 5.422], [6.974, 6.236, 6.141], [0.899, 0.027, 12.195], [3.236, 1.829, 9.846], [8.474, 2.572, 11.534], [1.915, 0.639, 7.88], [9.534, 1.0, 6.088], [1.792, 3.168, 8.009], [2.84, 7.321, 5.505], [8.152, 7.243, 8.703], [7.395, 0.229, 8.306], [2.162, 9.77, 5.619], [4.149, 7.168, 7.806], [7.429, 4.682, 5.823], [3.195, 5.057, 6.589], [1.643, 8.293, 6.002], [4.771, 1.304, 12.072], [4.756, 6.573, 10.348], [9.048, 9.944, 5.82], [7.467, 2.858, 7.736], [7.904, 6.903, 11.91], [4.646, 3.772, 10.97], [6.231, 0.556, 12.598], [4.41, 3.12, 7.733], [1.981, 0.748, 6.234], [4.585, 2.128, 10.636], [0.818, 1.803, 10.203], [5.374, 9.054, 9.172], [2.032, 2.236, 12.761], [7.337, 3.072, 6.128], [9.196, 7.953, 7.674], [1.437, 8.235, 7.599], [0.304, 9.187, 11.546], [5.747, 0.416, 14.121], [0.648, 8.558, 20.772], [2.266, 0.501, 24.15], [0.514, 6.9, 24.574], [2.023, 6.212, 19.269], [2.27, 9.748, 22.566], [0.526, 0.62, 20.7], [5.767, 9.755, 22.562], [9.266, 0.502, 24.148], [5.767, 7.228, 22.763], [9.207, 10.091, 20.399], [5.766, 0.505, 24.146], [0.779, 8.288, 17.006], [9.694, 6.241, 19.441], [5.766, 1.978, 22.756], [7.652, 2.107, 18.957], [7.518, 8.342, 23.046], [7.517, 4.459, 24.519], [5.766, 5.754, 24.151], [0.518, 3.087, 23.048], [4.018, 4.458, 24.523], [5.86, 8.172, 19.07], [7.75, 7.312, 19.183], [0.548, 7.65, 18.905], [2.55, 8.694, 18.821], [4.028, 3.288, 20.938], [7.442, 5.372, 18.038], [7.352, 0.603, 20.407], [0.517, 4.457, 24.519], [9.267, 7.223, 22.753], [5.674, 3.083, 18.969], [7.52, 6.902, 24.573], [7.57, 8.618, 20.906], [7.518, 3.092, 23.045], [2.267, 7.22, 22.76], [3.292, 0.003, 15.728], [4.016, 8.34, 23.05], [9.096, 4.63, 20.457], [7.517, 9.709, 24.521], [0.515, 9.707, 24.517], [7.48, 3.324, 20.851], [2.267, 1.97, 22.758], [4.056, 5.857, 20.907], [4.961, 5.484, 18.653], [4.015, 6.9, 24.578], [5.69, 4.62, 20.401], [9.268, 1.973, 22.758], [4.037, 0.588, 20.815], [0.527, 3.718, 20.837], [2.41, 4.618, 20.444], [4.016, 3.091, 23.048], [4.012, 7.152, 19.323], [7.346, 5.861, 20.564], [2.264, 10.0, 20.459], [2.266, 5.751, 24.151], [5.766, 4.506, 22.564], [4.016, 1.65, 24.574], [4.018, 9.709, 24.523], [3.977, 1.895, 19.323], [7.516, 1.652, 24.572], [9.264, 9.751, 22.563], [4.007, 8.563, 20.904], [5.746, 9.816, 20.365], [9.268, 4.5, 22.562], [0.517, 1.648, 24.577], [5.312, 0.434, 18.56], [2.569, 8.972, 16.737], [4.575, 2.56, 15.763], [9.266, 5.753, 24.145], [4.048, 7.503, 17.117], [0.518, 8.337, 23.045], [2.269, 4.499, 22.567], [7.163, 9.388, 16.069], [0.311, 3.494, 16.023], [7.676, 5.945, 16.879], [9.233, 8.704, 18.942], [0.057, 4.502, 15.538], [5.708, 0.771, 16.37], [3.575, 1.503, 14.138], [8.108, 7.145, 16.992], [7.109, 2.219, 17.034], [9.205, 3.418, 18.893], [2.496, 3.336, 18.915], [3.002, 7.496, 15.226], [7.031, 8.546, 15.263], [3.793, 6.822, 15.972], [5.657, 4.168, 16.876], [7.348, 5.345, 15.827], [0.586, 2.468, 16.514], [4.282, 5.711, 15.753], [0.559, 2.105, 19.059], [6.843, 7.77, 14.442], [9.248, 0.857, 18.786], [2.355, 0.748, 18.789]]}, "structure_after_r2SCAN": {"cell_angstrom": [10.5, 10.5, 30.0], "elements": "O O O O Si O O Si O Si O Si O O O O O Si Si O O Si Si Si O Si O O O Si O O O Si Si O O O Si O Si O O Si O Si O O Si O O O O O Si O O O O O O Si O Si Si O O O Si O O Si O O Hf O O O O O Hf O Hf Hf O O O Hf Hf O Hf Hf O O Hf Hf O O O O O O O O O Hf O O Hf Hf O O O O O O O Hf O O O Hf Hf Hf O Hf Hf O O O Hf O O O Hf O O O Hf O Hf O Hf O O C C O O Y Y O O O O O C C Y O O O Y O O O", "tags": "1110101011001110101010100111111101010000011100000000000110011100111100011122121222121121222221111111221212212122121121211121112222122112211121221111111111111111111111", "positions_angstrom": [[2.584, 5.637, 11.602], [7.679, 8.346, 9.771], [9.875, 2.303, 12.246], [5.884, 2.443, 5.694], [0.838, 1.695, 11.828], [0.564, 1.267, 5.609], [7.327, 1.717, 12.327], [8.22, 1.629, 8.494], [8.736, 6.011, 9.609], [3.836, 5.218, 10.616], [4.979, 0.571, 7.46], [3.121, 4.092, 7.877], [6.68, 9.588, 11.859], [0.546, 9.301, 9.875], [1.035, 7.9, 12.054], [8.508, 2.124, 5.455], [9.213, 9.249, 11.706], [9.2, 8.319, 6.071], [1.491, 8.196, 9.178], [8.0, 7.351, 5.465], [5.71, 1.27, 9.807], [5.835, 0.018, 8.713], [7.833, 8.506, 11.376], [1.862, 1.843, 8.971], [3.276, 1.653, 5.825], [4.368, 7.778, 9.275], [8.482, 2.06, 10.006], [3.162, 4.962, 9.193], [10.318, 5.596, 11.712], [1.161, 6.426, 11.33], [8.132, 4.202, 11.541], [1.058, 6.732, 9.728], [7.012, 6.582, 7.742], [8.758, 5.679, 11.217], [3.934, 6.487, 6.364], [2.987, 8.453, 9.753], [9.583, 1.3, 7.691], [5.411, 6.386, 5.67], [4.66, 1.943, 6.644], [0.157, 7.94, 5.422], [6.974, 6.236, 6.141], [0.876, 0.082, 12.169], [3.235, 1.813, 9.832], [8.459, 2.593, 11.529], [1.915, 0.639, 7.88], [9.534, 1.0, 6.088], [1.792, 3.168, 8.009], [2.84, 7.321, 5.505], [8.152, 7.243, 8.703], [7.395, 0.229, 8.306], [2.162, 9.77, 5.619], [4.149, 7.168, 7.806], [7.429, 4.682, 5.823], [3.195, 5.057, 6.589], [1.643, 8.293, 6.002], [4.77, 1.312, 12.031], [4.77, 6.566, 10.332], [9.048, 9.944, 5.82], [7.467, 2.858, 7.736], [7.941, 6.948, 11.903], [4.63, 3.781, 10.944], [6.217, 0.532, 12.505], [4.41, 3.12, 7.733], [1.981, 0.748, 6.234], [4.579, 2.141, 10.609], [0.801, 1.84, 10.178], [5.363, 9.06, 9.16], [2.04, 2.31, 12.658], [7.337, 3.072, 6.128], [9.196, 7.953, 7.674], [1.437, 8.235, 7.599], [0.305, 9.253, 11.486], [5.747, 0.267, 14.01], [0.76, 8.714, 20.293], [2.384, 0.651, 23.65], [0.632, 7.05, 24.074], [2.119, 6.351, 18.796], [2.388, 9.898, 22.066], [0.655, 0.773, 20.161], [5.885, 9.905, 22.062], [9.383, 0.652, 23.648], [5.884, 7.378, 22.263], [9.336, 10.236, 19.918], [5.884, 0.655, 23.647], [0.674, 8.191, 16.509], [9.764, 6.398, 18.949], [5.884, 2.128, 22.257], [7.779, 2.272, 18.567], [7.635, 8.492, 22.546], [7.635, 4.61, 24.019], [5.884, 5.905, 23.651], [0.636, 3.238, 22.548], [4.136, 4.609, 24.023], [5.91, 8.388, 18.596], [7.809, 7.504, 18.643], [0.622, 7.758, 18.467], [2.582, 8.852, 18.22], [4.134, 3.427, 20.418], [7.68, 5.703, 17.28], [7.517, 0.763, 20.031], [0.634, 4.608, 24.019], [9.385, 7.373, 22.253], [5.831, 3.282, 18.493], [7.637, 7.052, 24.073], [7.678, 8.755, 20.402], [7.635, 3.242, 22.545], [2.384, 7.371, 22.26], [2.706, -0.008, 15.169], [4.133, 8.49, 22.55], [9.217, 4.795, 19.972], [7.635, 9.86, 24.021], [0.633, 9.857, 24.017], [7.61, 3.482, 20.377], [2.384, 2.121, 22.258], [4.159, 6.012, 20.378], [5.202, 5.707, 18.167], [4.132, 7.05, 24.078], [5.798, 4.794, 19.921], [9.386, 2.124, 22.259], [4.174, 0.752, 20.26], [0.65, 3.853, 20.325], [2.521, 4.75, 19.945], [4.134, 3.241, 22.548], [4.101, 7.311, 18.797], [7.451, 5.992, 19.976], [2.395, 10.153, 19.924], [2.384, 5.901, 23.652], [5.884, 4.656, 22.064], [4.134, 1.801, 24.074], [4.136, 9.859, 24.023], [4.117, 2.066, 18.762], [7.633, 1.802, 24.072], [9.382, 9.901, 22.063], [4.069, 8.724, 20.381], [5.881, 9.994, 19.909], [9.385, 4.65, 22.062], [0.634, 1.799, 24.077], [5.664, 0.667, 18.138], [2.427, 8.83, 16.105], [4.709, 2.417, 15.735], [9.384, 5.904, 23.646], [3.995, 7.443, 16.566], [0.635, 8.487, 22.545], [2.387, 4.65, 22.067], [8.524, 10.235, 15.599], [-0.198, 3.677, 15.5], [7.418, 6.488, 16.258], [9.327, 8.861, 18.449], [-0.704, 4.579, 14.983], [6.254, 0.875, 16.056], [3.538, 1.582, 14.097], [7.68, 7.722, 16.49], [7.407, 2.519, 16.58], [9.31, 3.603, 18.415], [2.629, 3.517, 18.388], [2.882, 7.275, 14.717], [8.659, 9.306, 14.911], [3.684, 6.655, 15.508], [5.81, 4.312, 16.461], [6.855, 6.02, 15.221], [0.362, 2.762, 15.993], [4.099, 5.498, 15.395], [0.679, 2.262, 18.537], [8.743, 8.462, 14.162], [9.343, 1.016, 18.307], [2.5, 0.931, 18.3]]}, "run_times": ["melt and quench of 2 cells with the learned potential PET-MAD, 64 runs (166 atoms): 2,106 to 6,745 s each on 4 vCPUs (AMD EPYC, Intel Xeon).", "r²SCAN relaxation, 125 runs (166 atoms): 161 to 999 s each on 16 vCPUs (AMD EPYC, Intel Xeon).", "HSE06 single point, 4 runs (166 atoms): 435 to 1,223 s each on 16 vCPUs (AMD EPYC, Intel Xeon)."]}